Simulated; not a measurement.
{"formula": "MgCdTeSe", "space_group": "R3m", "property": "band gap under pressure", "method": {"name": "r²SCAN+rVV10, from cells of slightly less and more volume with the shape and atoms relaxed, at 0 K", "program": "dft", "known_error": "In our tests of r²SCAN on nine mostly stiff crystals without moments, the gap's dE/d ln V was on average 1.0 eV from the measured one and its dE/dP 7 meV per GPa, though a soft crystal's error per GPa can be many times that."}, "notes": ["The slopes leave out spin–orbit coupling, which can change them.", "The remaining notes are on the crystal's structure and ground state.", "The gap in r²SCAN+rVV10 is typically 20 to 30% too narrow, by our tests.", "With spin–orbit coupling a gap in r²SCAN+rVV10 is usually too narrow, so it needn't be nearer the real one than the gap without."], "values": {"gap_slope_with_pressure_meV_per_GPa": 44.5, "gap_slope_with_log_volume_eV": -1.99, "least_direct_gap_slope_with_log_volume_eV": -1.99, "hydrostatic_bulk_modulus_GPa": 44.6}, "structure": {"cell": {"a": 4.409, "c": 21.656}, "sites": [["Mg", "3a", 0, 0, 0], ["Cd", "3a", 0, 0, 0.4864], ["Te", "3a", 0, 0, 0.8709], ["Se", "3a", 0, 0, 0.364]], "relaxed_in": "r²SCAN+rVV10", "starting_structure": "a calculated one from the Alexandria database"}, "ground_state": {"method": "r²SCAN+rVV10", "program": "dft", "energy_above_hull_meV_per_atom": 72, "band_gap_eV": 1.5, "band_gap_with_spin_orbit_eV": 1.24, "magnetic_order": "none"}, "notes_on_the_results": {"notes": ["With 2% less and more volume (steps of 0.02 in ln V), and the shape and atoms relaxed, the pressure changes by +0.93 and −0.85 GPa, which is a bulk modulus of 44.6 GPa. Each 1% of volume changes a by 0.33% and c by 0.35%.", "The r²SCAN+rVV10 gap changes by +39 meV when squeezed and by −41 meV when stretched, so dE/d ln V is −1.99 eV and dE/dP is 44.5 meV per GPa.", "The gap stays direct, so the least direct gap has nearly the same slope."]}, "run_times": {"this_property": ["r²SCAN+rVV10 relaxation in a fixed cell, 5 runs (4 atoms, 338 k-points): from 12 s (2 steps) to 24 s (4 steps) on 4 vCPUs (AMD EPYC), summing to 83 s.", "r²SCAN+rVV10 single point with band energies, 3 runs (4 atoms, 108 k-points, bands at 39 k-points): 8 to 9 s each on 4 vCPUs (AMD EPYC), summing to 26 s.", "Together these used 7.3 vCPU-minutes."]}}